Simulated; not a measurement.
{"formula": "CoB2S4O16", "space_group": "P2_1/c", "property": "electric field gradients and quadrupole couplings", "method": {"name": "r²SCAN+U (U = 2.3 eV on Co)", "program": "dft", "known_error": "In our tests on 74 crystals, none a known magnet or with a U, 83 quadrupole couplings lay typically 10% from the measured ones, but small ones can be far off, and in four salts with nearly degenerate d orbitals Fe's Mössbauer splittings were mostly 1.6 to 3 times too large."}, "notes": ["The gradients are for atoms at rest. Vzz is the tensor's principal value of largest size. A coupling is the size of eQVzz/h, for the isotope's tabulated quadrupole moment Q (Stone, IAEA, INDC(NDS)-0833, 2021). A site's number counts its element's sites in the structure's order.", "The gradients are those of the magnetic state, whose order, uneven filling of the orbitals or slight distortion can give a site a gradient or an asymmetry that the structure's symmetry forbids. Where it makes a site's atoms differ, the largest is given. An NQR line leaves out the hyperfine field of that order, which would split it.", "The remaining notes are on the crystal's structure and ground state.", "In our tests on oxides, the gap in r²SCAN with a U missed measured ones by 0.5 eV on average, and was about as often too wide as too narrow.", "r²SCAN+U can choose the wrong magnetic order, or give one to a crystal that really has none."], "caution": "The crystal's structure or ground state is in some doubt; see the notes after the results.", "structure": {"cell": {"a": 7.896, "b": 8.138, "c": 9.624, "beta": 118.71}, "sites": [["Co", "2a", 0, 0, 0], ["B", "4e", 0.2813, 0.0518, 0.6297], ["S", "4e", 0.0025, 0.6241, 0.1659], ["S", "4e", 0.4463, 0.15, 0.1669], ["O", "4e", -0.0001, 0.1351, 0.1865], ["O", "4e", 0.0618, 0.73, 0.6165], ["O", "4e", 0.1283, 0.0209, 0.6745], ["O", "4e", 0.2011, 0.0726, 0.4569], ["O", "4e", 0.2888, 0.034, 0.0866], ["O", "4e", 0.3701, 0.2017, 0.7184], ["O", "4e", 0.4179, 0.5818, 0.1671], ["O", "4e", 0.452, 0.6953, 0.4151]], "relaxed_in": "r²SCAN+U (U = 2.3 eV on Co)", "starting_structure": "a calculated one from the Open Quantum Materials Database"}, "values": {"sites": {"Co": {"Vzz_1e21_V_per_m2": 8.3, "asymmetry": 0.6, "isotope": "59Co", "quadrupole_coupling_size_MHz": 84.3, "highest_NQR_line_MHz": 17.4}, "B": {"Vzz_1e21_V_per_m2": 0.48, "asymmetry": 0.57, "Vzz_axis": "at 69° to its shortest bond (to O)", "isotope": "11B", "quadrupole_coupling_size_MHz": 0.467, "highest_NQR_line_MHz": 0.246}, "S1": {"Vzz_1e21_V_per_m2": -5.26, "asymmetry": 0.53, "isotope": "33S", "quadrupole_coupling_size_MHz": 8.83, "highest_NQR_line_MHz": 4.62}, "S2": {"Vzz_1e21_V_per_m2": -6.44, "asymmetry": 0.08, "isotope": "33S", "quadrupole_coupling_size_MHz": 10.8, "highest_NQR_line_MHz": 5.41}, "O1": {"Vzz_1e21_V_per_m2": 14.0, "asymmetry": 0.08, "isotope": "17O", "quadrupole_coupling_size_MHz": 8.65, "highest_NQR_line_MHz": 2.59}, "O2": {"Vzz_1e21_V_per_m2": 13.8, "asymmetry": 0.05, "isotope": "17O", "quadrupole_coupling_size_MHz": 8.54, "highest_NQR_line_MHz": 2.56}, "O3": {"Vzz_1e21_V_per_m2": 16.5, "asymmetry": 0.27, "isotope": "17O", "quadrupole_coupling_size_MHz": 10.2, "highest_NQR_line_MHz": 3.02}, "O4": {"Vzz_1e21_V_per_m2": 16.0, "asymmetry": 0.37, "isotope": "17O", "quadrupole_coupling_size_MHz": 9.93, "highest_NQR_line_MHz": 2.9}, "O5": {"Vzz_1e21_V_per_m2": 14.1, "asymmetry": 0.15, "isotope": "17O", "quadrupole_coupling_size_MHz": 8.71, "highest_NQR_line_MHz": 2.6}, "O6": {"Vzz_1e21_V_per_m2": 16.3, "asymmetry": 0.44, "isotope": "17O", "quadrupole_coupling_size_MHz": 10.1, "highest_NQR_line_MHz": 2.92}, "O7": {"Vzz_1e21_V_per_m2": 16.1, "asymmetry": 0.49, "isotope": "17O", "quadrupole_coupling_size_MHz": 9.95, "highest_NQR_line_MHz": 2.86}, "O8": {"Vzz_1e21_V_per_m2": 11.8, "asymmetry": 0.2, "isotope": "17O", "quadrupole_coupling_size_MHz": 7.28, "highest_NQR_line_MHz": 2.17}}}, "ground_state": {"method": "r²SCAN+U", "program": "dft", "energy_above_hull_meV_per_atom": 0, "magnetic_order": "antiferromagnetic"}, "notes_on_the_results": {"notes": ["By Löwdin's projections, B's p orbital along the axis of Vzz holds 0.55 electrons, and the two across it 0.58 each on average. These counts move charge from anions to cations, so they compare only between sites with like neighbours, and to about 0.03 electron. In our tests an imbalance of under 0.2 electron followed the gradient poorly.", "The remaining notes are on the crystal's structure and ground state.", "The electrons with a U may settle in several states, and this is the lowest that a search found in this cell."]}, "run_times": {"this_property": ["r²SCAN+U single point with electric field gradients (46 atoms, 72 k-points, spin-polarised): 89 s on 16 vCPUs (AMD EPYC).", "r²SCAN+U single point (46 atoms, 72 k-points, spin-polarised): 1.9 min on 16 vCPUs (AMD EPYC).", "Together these used 54 vCPU-minutes."]}}